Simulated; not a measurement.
{"formula": "BaNi3Si2", "space_group": "C2/m", "property": "relaxed structure and formation energy", "method": {"name": "r²SCAN", "program": "dft", "known_error": "On alloys and other crystals with few anions or none in our tests, it missed measured formation enthalpies by 0.05 eV per atom and volumes by 1.5% on average. Its competing phases and elements may have used any of our builds. Put on one zero, their energies agreed within 0.13 meV per atom in nine of ten, but about one magnetic run in fifty ended in another state."}, "notes": ["A learned potential took the relaxation's first steps, and DFT finished it. No distortion of lower symmetry was looked for, except any that an order of spins or orbitals brings, so the crystal may be unstable against one.", "The hull is built from a list of measured and predicted phases of these elements, in the same method. Most of those were relaxed by a learned potential and then loosely by DFT, which in a few left the potential's cell as it was.", "In our tests the cohesive energies of 22 transition metals missed by 0.4 eV per atom on average, and a compound carries its elements' errors in proportion.", "The states at the Fermi level are averaged over about 0.1 eV.", "A label such as Ni1 counts that element's sites, in the structure's order.", "The formation energy is relative to bcc Ba, ferromagnetic fcc Ni and diamond Si."], "structure": {"cell": {"a": 14.784, "b": 3.877, "c": 7.917, "beta": 113.06}, "sites": [["Ba", "4i", 0.1443, 0, 0.062], ["Ni", "4i", 0.0386, 0, 0.3896], ["Ni", "4i", 0.3128, 0, 0.5498], ["Ni", "4i", 0.412, 0, 0.3698], ["Si", "4i", 0.1797, 0, 0.6324], ["Si", "4i", 0.474, 0, 0.7496]], "relaxed_in": "r²SCAN", "before_relaxation": {"source": "a calculated one from the Alexandria database", "space_group": "C2/m", "cell": {"a": 14.781, "b": 3.937, "c": 7.888, "beta": 113.1}, "sites": [["Ba", "4i", 0.1482, 0, 0.0662], ["Ni", "4i", 0.0333, 0, 0.3783], ["Ni", "4i", 0.3139, 0, 0.5541], ["Ni", "4i", 0.4109, 0, 0.3651], ["Si", "4i", 0.1759, 0, 0.6263], ["Si", "4i", 0.4757, 0, 0.7619]]}}, "values": {"formation_energy_eV_per_atom": -0.44, "energy_above_hull_meV_per_atom": 96, "cohesive_energy_eV_per_atom": 4.66, "band_gap_eV": 0.0, "states_at_fermi_level_per_eV_per_atom": 0.62, "unenhanced_sommerfeld_coefficient_mJ_per_K2_per_mol_of_atoms": 1.46, "density_g_per_cm3": 5.88, "volume_Å3_per_atom": 17.4, "magnetic_order": "none", "dimensions_of_bonding": 3, "is_polar": false, "nearest_neighbours_Å": {"Ni–Si": 2.2, "Ba–Si": 3.33}, "neighbours": {"Ba": "7 Si at 3.33 to 3.64 Å, 8 Ni at 3.48 to 3.75 Å and 5 Ba (2 at 3.88, 1 at 3.99 and 2 at 4.11 Å) [1 more Si at 4.34 Å]", "Ni1": "3 Si (2 at 2.20 and 1 at 2.21 Å), 7 Ni at 2.43 to 2.83 Å and 2 Ba at 3.51 and 3.54 Å [1 more Si at 3.16 Å]", "Ni2": "4 Si (1 at 2.29, 1 at 2.30 and 2 at 2.44 Å), 5 Ni (1 at 2.41, 2 at 2.58 and 2 at 2.83 Å) and 3 Ba (2 at 3.48 and 1 at 3.69 Å)", "Ni3": "3 Si (1 at 2.23 and 2 at 2.36 Å), 6 Ni (1 at 2.41, 3 at 2.61 and 2 at 2.66 Å) and 3 Ba (2 at 3.73 and 1 at 3.75 Å) [1 more Si at 2.78 Å]", "Si1": "6 Ni at 2.21 to 2.44 Å, 3 Ba (2 at 3.38 and 1 at 3.64 Å) and 2 Si at 3.56 Å [1 more Ni at 3.16 Å]", "Si2": "4 Ni (2 at 2.20, 1 at 2.23 and 1 at 2.29 Å) and 4 Ba (2 at 3.33 and 2 at 3.37 Å) [1 more Ni at 2.78 Å]"}, "lowest_mixture_of_other_formulas": [{"formula": "BaNi2Si2", "space_group": "Cmcm", "share_of_atoms": 0.417, "formation_energy_eV_per_atom": -0.594, "structure_is_from": "the Materials Project"}, {"formula": "BaNi2Si", "space_group": "Pmmn", "share_of_atoms": 0.333, "formation_energy_eV_per_atom": -0.467, "structure_is_from": "OQMD"}, {"formula": "Ni2Si", "space_group": "Pnma", "share_of_atoms": 0.25, "formation_energy_eV_per_atom": -0.529, "structure_is_from": "the Materials Project"}], "energy_above_that_mixture_meV_per_atom": 96}, "notes_on_the_results": {"notes": ["Another structure of this formula, one from Alexandria in space group P6_3/mmc, lies 54 meV per atom below the crystal. That structure has a formation energy of −0.494 eV per atom and 16.8 Å³ per atom, and is listed with 12 atoms in its primitive cell. On its own mesh of k-points, that structure's gap is zero in r²SCAN.", "No lower state came from starting with parallel or opposed spins."]}, "run_times": {"relaxation_and_ground_state": ["The learned potential PET-OMat, first guess at the structure, which DFT may not use (12 atoms): 8 s on 4 vCPUs (AMD EPYC).", "r²SCAN single point, 3 runs (12 atoms): from 26 s (216 k-points, light settings) to 29 s (48 k-points, spin-polarised) on 4 vCPUs (Intel Xeon), summing to 82 s.", "r²SCAN single point, 9 runs: from 6 s (12 atoms, 200 k-points, spin-polarised, light settings) to 58 s (24 atoms, 108 k-points, spin-polarised, light settings) on 16 vCPUs, summing to 4.5 min.", "r²SCAN relaxation (12 atoms, 200 k-points, 8 steps): 30 s on 16 vCPUs (Intel Xeon).", "r²SCAN single point with band energies (12 atoms, 200 k-points, bands at 333 k-points): 25 s on 16 vCPUs (Intel Xeon).", "Together these used 93 vCPU-minutes."]}}